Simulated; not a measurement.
{"formula": "AgCd2AlTe4", "space_group": "I-42m", "property": "infrared spectrum", "method": {"name": "r²SCAN+rVV10, from the harmonic vibrations at Γ and the Born charges, with the response to a field in r²SCAN", "program": "dft", "known_error": "In our tests of r²SCAN on 200 measured infrared and Raman lines of 41 crystals, half of the frequencies were within 1.6% and nine in ten within 7%, soft ones worst, but no intensity was compared with a measurement."}, "notes": ["By symmetry, the optical modes are 2A1 + 2B1, seen in Raman spectra alone; 4B2 + 6E, seen in both Raman and infrared spectra; and A2, seen in neither.", "Only a few kinds of bond are examined in naming a mode's motion, so it may also stretch others.", "The lines are at their harmonic, transverse frequencies. Stability away from Γ wasn't calculated. Intensities are areas, averaged over directions and for a mole of the formula as it's written. A relative one has the largest as 100, and is null where symmetry forbids the line. Brackets give the direction of the field that is absorbed. Only the main shares of the kinetic energy are given.", "The values leave out spin–orbit coupling.", "The remaining notes are on the crystal's structure and ground state.", "r²SCAN+rVV10 puts Cu's and Ag's filled d levels too high, so such a compound's gap is typically 0.6 to 1.1 eV too narrow, and can close.", "With spin–orbit coupling a gap in r²SCAN+rVV10 is usually too narrow, so it needn't be nearer the real one than the gap without."], "structure": {"cell": {"a": 6.431, "c": 12.524}, "sites": [["Ag", "2a", 0, 0, 0], ["Cd", "4d", 0, 0.5, 0.25], ["Al", "2b", 0, 0, 0.5], ["Te", "8i", 0.239, 0.239, 0.3825]], "relaxed_in": "r²SCAN+rVV10", "starting_structure": "a calculated one, made by putting other elements into a structure from the Materials Project or the Crystallography Open Database and relaxing it with the learned potential PET-OMat"}, "values": {"infrared_active_lines": 10, "strongest_line_cm-1": 304, "its_intensity_km_per_mol": 537, "total_intensity_km_per_mol": 1311, "highest_polar_longitudinal_frequency_cm-1": 316, "lines": [{"frequency_cm-1": 30, "symmetry": "E (⊥ c)", "relative_intensity": 0, "raman_active": true, "kinetic_energy": "Te 41%, Ag 33%, Cd 27%"}, {"frequency_cm-1": 45, "symmetry": "B1", "relative_intensity": null, "raman_active": true, "kinetic_energy": "Cd 67%, Te 33%"}, {"frequency_cm-1": 54, "symmetry": "B2 (∥ c)", "relative_intensity": 0, "raman_active": true, "kinetic_energy": "Ag 58%, Te 33%"}, {"frequency_cm-1": 61, "symmetry": "E (⊥ c)", "relative_intensity": 2, "raman_active": true, "kinetic_energy": "Te 49%, Cd 45%"}, {"frequency_cm-1": 114, "symmetry": "E (⊥ c)", "relative_intensity": 18, "raman_active": true, "kinetic_energy": "Ag 48%, Te 27%, Cd 23%", "motion": "stretches Ag–Te"}, {"frequency_cm-1": 122, "symmetry": "A1", "relative_intensity": null, "raman_active": true, "kinetic_energy": "Te 100%"}, {"frequency_cm-1": 123, "symmetry": "A2", "relative_intensity": null, "raman_active": false, "kinetic_energy": "Te 100%"}, {"frequency_cm-1": 127, "symmetry": "B2 (∥ c)", "relative_intensity": 0, "raman_active": true, "kinetic_energy": "Te 66%, Ag 29%", "motion": "stretches Ag–Te"}, {"frequency_cm-1": 139, "symmetry": "B2 (∥ c)", "relative_intensity": 33, "raman_active": true, "kinetic_energy": "Cd 67%, Te 32%"}, {"frequency_cm-1": 143, "symmetry": "A1", "relative_intensity": null, "raman_active": true, "kinetic_energy": "Te 100%"}, {"frequency_cm-1": 145, "symmetry": "E (⊥ c)", "relative_intensity": 0, "raman_active": true, "kinetic_energy": "Te 55%, Cd 38%"}, {"frequency_cm-1": 149, "symmetry": "E (⊥ c)", "relative_intensity": 40, "raman_active": true, "kinetic_energy": "Te 59%, Cd 41%"}, {"frequency_cm-1": 162, "symmetry": "B1", "relative_intensity": null, "raman_active": true, "kinetic_energy": "Te 67%, Cd 33%"}, {"frequency_cm-1": 297, "symmetry": "B2 (∥ c)", "relative_intensity": 50, "raman_active": true, "kinetic_energy": "Al 88%", "motion": "stretches Al–Te"}, {"frequency_cm-1": 304, "symmetry": "E (⊥ c)", "relative_intensity": 100, "raman_active": true, "kinetic_energy": "Al 89%", "motion": "stretches Al–Te"}]}, "ground_state": {"method": "r²SCAN+rVV10", "program": "dft", "energy_above_hull_meV_per_atom": 1, "magnetic_order": "none"}, "notes_on_the_results": {"notes": ["The Born charges, as means over directions and each element's atoms, are 1.10 for Ag, 2.23 for Cd, 2.42 for Al and −2.00 for Te. A line's dipole needn't follow from the mean Born charges, since their principal values run from −2.52 to −1.43 for Te."]}, "run_times": {"this_property": ["r²SCAN+rVV10 finite-difference Γ-point phonons with their ground state (8 atoms, 5×5×5 k-mesh): 2.4 min on 16 vCPUs (AMD EPYC).", "r²SCAN DFPT permittivity and Born charges with their ground state (8 atoms, 5×5×5 k-mesh, 10×10×10 k-mesh for the field's response in a reduced basis): 2.6 min on 16 vCPUs (AMD EPYC).", "Together these used 80 vCPU-minutes."]}}